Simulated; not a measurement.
{"formula": "MnAlGe", "space_group": "Amm2", "property": "magnetocrystalline anisotropy and orbital moments", "method": {"name": "r²SCAN with spin–orbit coupling, in the projected form, by second variation, summed by tetrahedra, without the spins' canting", "program": "dft", "known_error": "On 20 ferromagnetic metals in our tests, given their measured structures and orders, it had the measured easy direction for 16 and the anisotropy constant within a factor of two for 10, but another order can reverse its sign. r²SCAN has no unique form for spins that can tilt. On 60 random magnets with small cells, in the DFT code but with smearing, older PAW data and coarser k-meshes, the spin–orbit part in its multicollinear form, which we trust less, differed from the projected form's by a median of 21%, and had the other sign for 6."}, "notes": ["The anisotropy is for 0 K, and includes the dipolar energy. We haven't tested the orbital moments against measurements.", "The remaining notes are on the crystal's structure and ground state.", "r²SCAN can give a metal moments that are too large, or that the real one lacks, and can choose the wrong order."], "caution": "The crystal's structure or ground state is in some doubt; see the notes after the results.", "structure": {"cell": {"a": 4.275, "b": 5.292, "c": 8.549}, "sites": [["Mn", "4d", 0, 0.2456, 0], ["Al", "2a", 0, 0, 0.2545], ["Al", "2b", 0.5, 0, 0.4899], ["Ge", "2a", 0, 0, 0.7465], ["Ge", "2b", 0.5, 0, 0.0212]], "relaxed_in": "r²SCAN", "starting_structure": "a calculated one from the Alexandria database"}, "values": {"anisotropy_constant_MJ_per_m3": 0.11, "anisotropy_energy_meV_per_magnetic_atom": 0.034, "easy_axis": "c", "hard_axis": "b", "direction_is_clear_of_the_k_point_error": true, "orbital_moments_μB": {"spins along c": {"Mn": 0.02}, "spins along a": {"Mn": 0.02}}}, "measured": ["Measured on MnAlGe (P4/nmm): magnetic anisotropy constant 0.97 MJ/m³ (before correction for the dipole–dipole interaction energy, extrapolated to 0 K, by magnetisation measurements, on a single crystal).", "Measured on MnAlGe (tetragonal, P4/nmm): magnetic anisotropy constant 0.65 MJ/m³.", "Measured on MnAlGe (tetragonal, P4/nmm): magnetic anisotropy constant 0.53 MJ/m³ (single crystal, 298 K, K1, easy axis c, magnetization curves)."], "ground_state": {"method": "r²SCAN", "program": "dft", "energy_above_hull_meV_per_atom": 132, "magnetic_order": "antiferromagnetic"}, "notes_on_the_results": {"notes": ["In the calculated order, spins are parallel out to 2.69 Å, and opposed in all of the Mn–Mn pairs at 4.28 Å and in all at 5.00 Å. The real crystal's pattern can be another.", "Spin–orbit coupling is added to the collinear state by second variation. In r²SCAN the spin moments within atomic spheres are Mn ±2.51 μB.", "The easiest direction is c. Spins along a cost 0.0336 meV per magnetic atom more, and along b, the hardest, 0.1987. The barrier between the first two is K = 0.111 MJ/m³, to within about 0.004 from the k-points and how they are summed.", "In meV per magnetic atom, the energy along a less that along c is made of +0.0340 from spin–orbit coupling in second variation with smearing, −0.0003 from removing the smearing and −0.0001 from the dipolar fields between the atoms (without a sample's shape). Half the change in each element's spin–orbit energy is Mn −0.0040, Al −0.0023, Ge +0.0392. That splits what two elements cause together equally between them, and would add up to the first part if second order were exact.", "Orbital moments are means over a site's atoms, projected on orthogonalised (Löwdin) atomic orbitals, in second variation, and positive where parallel to the atom's spin.", "The dipolar part is summed over the spin density of the run without spin–orbit coupling. It leaves out each atom's field on itself, taking an atom to be all the points that lie nearest to it. With touching spheres as the atoms, it would be −0.0002 meV per magnetic atom, in place of −0.0001.", "In its projected form, r²SCAN sees the spin density only along the direction that is being tested, so a tilt of the spins away from that direction has no exchange field. Symmetry lets the spins cant when they lie along some of these directions. The projected form leaves out the energy of that canting, which can exceed the whole anisotropy, and reverse its sign.", "The finest k-mesh has 2,744 points. The directions' energies are summed on it by tetrahedra, which have no smearing but converge more slowly with the k-mesh. The density, the spin and orbital moments and the elements' shares have a Gaussian smearing of 0.1 eV. The PAW data and the cutoff, of 528 eV, are the defaults of the DFT code.", "The remaining notes are on the crystal's structure and ground state.", "Another structure of this formula, a measured one (COD 9008318) in space group P4/nmm, lies 112 meV per atom below the crystal."]}, "run_times": {"this_property": ["r²SCAN single point (12 atoms, 7×7×7 k-mesh, spin-polarised): 61 s on 4 vCPUs (Intel Xeon).", "NumPy and SciPy, dipolar sum over the spin density: 7 s on 4 vCPUs (Intel Xeon).", "r²SCAN single point with force-theorem magnetic anisotropy, continued from the converged state (12 atoms, 7×7×7 k-mesh, 14×14×14 k-mesh for the non-self-consistent bands, spin-polarised): 19 min on 4 vCPUs (Intel Xeon).", "Together these used 80 vCPU-minutes."]}}